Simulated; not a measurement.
{"formula": "In7AlP8", "space_group": "F-43m", "property": "a calculation that gave no result", "of": {"calculation": "a search for hops in a learned potential", "settings": {"ion": "P", "by": "interstitial"}}, "method": {"name": "a search for hops in a learned potential, for the crystal as relaxed in r²SCAN+rVV10", "program": "UPET 0.3.1, and the DFT code"}, "notes": ["The remaining notes are on the crystal's structure and ground state.", "The gap in r²SCAN+rVV10 is typically 20 to 30% too narrow, by our tests."], "structure": {"cell": {"a": 11.663}, "sites": [["In", "4a", 0, 0, 0], ["In", "24g", 0.0006, 0.25, 0.25], ["Al", "4b", 0.5, 0.5, 0.5], ["P", "16e", 0.3806, 0.3806, 0.3806], ["P", "16e", 0.875, 0.875, 0.875]], "relaxed_in": "r²SCAN+rVV10", "starting_structure": "an ordered model of a disordered alloy, made by putting other elements into a structure from the Materials Project or the Crystallography Open Database and relaxing it with the learned potential PET-OMat"}, "ground_state": {"method": "r²SCAN+rVV10", "program": "dft", "energy_above_hull_meV_per_atom": 9, "magnetic_order": "none"}, "notes_on_the_results": {"notes": ["No barrier is given for interstitial P, since the search in the learned potential failed to reach the saddle of a hop that may decide the barrier, and a second search, in PET-OMat, gave no sound path either. So DFT had no sound path to calculate. The search ran in the learned potential PET-MAD, in a supercell of 64 atoms that repeats every 11.7 Å, with the crystal's lattice held. The interstitial and its saddles were then relaxed again in a cell of 256 atoms (20.2 Å), whose energies are given. The potential has no notion of charge. The interstitial can rest in several forms. Form A is a pair of P atoms 2.14 Å apart that share one P1 site. Form B, which is 0.33 eV higher, is a pair of P atoms 2.14 Å apart that share one P1 site. Form C, which is 0.28 eV higher, is at (0.14, 0.21, 0.06), with 1 In at 2.41 Å and 2 P at 2.21 to 2.25 Å (1 atom of In has moved 1.1 Å). Form D, which is 0.40 eV higher, is at (0.05, 0.64, 0.19), with 1 In at 2.42 Å, 1 Al at 2.93 Å and 2 P at 2.22 to 2.25 Å (1 atom of In has moved 1.1 Å). Energies are counted from the interstitial's lowest form. The interstitial's lowest hops are one from form A to form A, of 1.61 Å along ⟨110⟩, with its saddle at 0.19 eV; one from form A to form A, in which 3 atoms move together, by 1.76, 1.16 and 1.16 Å, at 0.33 eV; one from form B to form B, of 1.62 Å along ⟨110⟩, at 0.44 eV; one from form A to form B, of 1.69 Å along ⟨110⟩, at 0.46 eV; one from form C to form B, in which 2 atoms move together, by 1.41 and 1.14 Å, at 0.61 eV. Of 34 candidate hops, 18 were followed to a saddle. As the potential relaxes them, without DFT, the hops that it followed to a saddle cross the crystal in all three directions at 0.95 eV, which is at best an upper limit. That figure doesn't count as a value. As the potential relaxes it, a form of the interstitial has equivalent places 0.7 Å apart, which the search counts as one. No saddle was sought for the step between them, so if the path needs that step, the barrier may be higher. Halfway along, and roughly relaxed by the potential in the smaller cell, 3 hops whose saddles weren't reached lie at 0.29 eV (though its saddle is probably over 0.47), 0.33 eV and 0.71 eV. The search broke down there, so that is no result. Their bands had their highest images at 19.79 eV, 17.25 eV and 7.10 eV when given up, which is no result either. The search was then repeated with PET-OMat as the potential. As the potential relaxes them, without DFT, the hops that it followed to a saddle cross the crystal in all three directions at 0.68 eV, which is at best an upper limit. That figure doesn't count as a value. Halfway along, and roughly relaxed by the potential in the smaller cell, 2 hops whose saddles weren't reached lie at 0.20 eV and 0.35 eV. The search broke down there, so that is no result. Their bands had their highest images at 2.97 eV and 5.88 eV when given up, which is no result either. Every barrier, place, length and energy here, but the perfect crystal's, comes from structures that the learned potential relaxed and DFT didn't. Fixed settings of the search for hops, unless a run says otherwise: BFGS relaxes the defect's forms to 0.015 eV/Å or for 150 steps, whichever comes first. A band starts with 5 to 9 images between its ends, and has springs of 1 eV/Å² and the improved tangent. FIRE moves it to 0.3 eV/Å or for 25 steps, and then, with its top image climbing and looser limits for the others, to 0.04 eV/Å or for 80 steps. A band that passes a resting place is split there. A top image that hasn't settled is then moved on its own, by BFGS. A hop is given up if its ends relax to other places, if over 0.12 eV/Å is left on its top image, or if an atom jumps over 2.2 Å between images. In a larger cell BFGS relaxes each form and saddle to 0.01 eV/Å or for 110 steps, with a saddle kept from moving along its band. Any band still running 120 minutes into the search is stopped, and so is any relaxation at 180 minutes. Within one search, any second potential only recalculates the energies, with no atom moved, and its figures aren't given here."]}, "run_times": {"this_calculation": ["The learned potential PET-MAD, relaxations and nudged elastic bands for an interstitial's hops (65 atoms, at least 18 paths, minima and saddles relaxed again with 257 atoms): 72 min on 16 vCPUs (AMD EPYC).", "The learned potential PET-OMat, relaxations and nudged elastic bands for an interstitial's hops (65 atoms, at least 18 paths, minima and saddles relaxed again with 257 atoms): 77 min on 16 vCPUs (AMD EPYC).", "Together these used 40 vCPU-hours."]}}